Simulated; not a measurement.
{"formula": "CaAu2Ga3", "space_group": "C2/m", "property": "Mössbauer parameters", "of": {"nucleus": "197Au"}, "method": {"name": "r²SCAN", "program": "dft", "known_error": "Those of linear gold(I) were 11 to 38% too small, and those of square-planar gold(III) up to 1.9 mm/s off, most of all where the measured one is near zero."}, "notes": ["Spin–orbit coupling is left out, which can move the gradients at and beside Au. In our tests it moved some heavy elements' by next to nothing, and Bi's in Bi₂Se₃ by over half.", "Where the asymmetry is near 1, the signs and Vzz's axis say little.", "The line was fitted to shifts from −1.47 to +2.45 mm/s, so one outside that range may be further off."], "caution": "Some of these results are doubtful; see the notes after them.", "structure": {"cell": {"a": 16.706, "b": 4.366, "c": 7.267, "beta": 117.82}, "sites": [["Ca", "4i", 0.1235, 0, 0.0909], ["Au", "4i", 0.2181, 0, 0.7265], ["Au", "4i", 0.4942, 0, 0.7921], ["Ga", "4i", 0.0489, 0, 0.4184], ["Ga", "4i", 0.3188, 0, 0.5274], ["Ga", "4i", 0.3329, 0, 0.1473]], "relaxed_in": "r²SCAN", "starting_structure": "a calculated one from the Alexandria database"}, "values": {"sites": {"Au1": {"isomer_shift_mm_per_s": null, "quadrupole_splitting_mm_per_s": 0.73, "Vzz_1e21_V_per_m2": 6.17, "asymmetry": 0.88, "Vzz_axis": "towards a neighbouring Ga"}, "Au2": {"isomer_shift_mm_per_s": null, "quadrupole_splitting_mm_per_s": 1.61, "Vzz_1e21_V_per_m2": 14.8, "asymmetry": 0.42, "Vzz_axis": "along c"}}}, "ground_state": {"method": "r²SCAN", "program": "dft", "energy_above_hull_meV_per_atom": 47, "magnetic_order": "none"}, "notes_on_the_results": {"notes": ["The parameters are for atoms at rest. Velocities are for the γ ray of 77.3 keV. The splitting has the sign of eQVzz, for the ground level's tabulated quadrupole moment Q of +547 mb (Stone, IAEA, INDC(NDS)-0833, 2021). A site's number counts its element's sites in the structure's order.", "At Au1 the isomer shift comes out as +3.99 mm/s.", "At Au1, a coarser mesh of k-points changes the quadrupole splitting by 0.07 mm/s.", "At Au2 the isomer shift comes out as +4.39 mm/s.", "By Löwdin's projections in the DFT code, Au1's d orbitals hold 9.53 electrons, and dxy + dx²−y² − (dxz + dyz)/2 − dz² is −0.02, with z along the axis of Vzz; Au2's d orbitals hold 9.61 electrons, and dxy + dx²−y² − (dxz + dyz)/2 − dz² is −0.09, with z along the axis of Vzz. These counts move charge from anions to cations, so they compare only between sites with like neighbours, and to about 0.03 electron. A positive imbalance makes Vzz more positive, but uneven p orbitals, which aren't counted, often outweigh it.", "The isomer shift is against a source in Pt, from the density at the nucleus by a straight line that is fitted to the measured shifts of 12 sites. It misses those by nearly a fifth of their range, so the shift isn't given as a value.", "The remaining notes are on the crystal's structure and ground state.", "The crystal's relaxation moved far from the starting structure."]}, "run_times": {"this_property": ["r²SCAN single point with electric field gradients (12 atoms, 972 k-points): 73 s on 16 vCPUs (Intel Xeon).", "r²SCAN single point with electric field gradients on a coarser k-mesh as a check (12 atoms, 384 k-points): 84 s on 4 vCPUs (Intel Xeon).", "r²SCAN single point (12 atoms, 384 k-points): 27 s on 16 vCPUs (AMD EPYC).", "Together these used 32 vCPU-minutes."]}}